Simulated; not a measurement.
{"formula": "TlBiTe2", "space_group": "R-3m", "property": "Seebeck coefficient against doping and temperature", "of": {"carriers": "electrons"}, "method": {"name": "Boltzmann equation at a constant relaxation time, on r²SCAN's bands with spin–orbit coupling and without rVV10", "program": "The DFT code and BoltzTraP2 26.3.1", "known_error": "In our tests on six undoped semimetals at 300 K, it had the wrong sign in four, and missed the measured coefficients by 9 to 177 μV/K. In later tests with the DFT code on ScAs and WSi₂, whose bands overlap by over 1 eV, it had the right signs, and missed their small coefficients by up to 7 μV/K. In our tests on 18 doped crystals with gaps under 1 eV in r²SCAN, it missed 76 measured coefficients by 24 μV/K in the median, and nine in ten by under 100."}, "notes": ["BoltzTraP2 interpolated the bands from 438 k-points that symmetry leaves distinct, and misses further points near the edges by about 1 meV.", "The undoped values hang on the gap, and the coefficient above all on the assumption that electrons and holes have the same relaxation time.", "Each mass is that of one parabolic band with as many electrons and the same conductivity or Seebeck coefficient. Those are of the electrons alone, and count the undoped crystal's own among them.", "The values without an axis are for grains of all orientations side by side.", "While one sign of carrier conducts, the coefficient depends on how the relaxation time changes with energy, and not on its length. The second set of values has scattering in proportion to the density of states, which in doped crystals missed measurements by more, nearly always falling short, and sometimes had the wrong sign.", "Doping only moves the Fermi level in the static crystal's bands, which is crude at 10²¹ per cm³. Phonon drag and polarons are left out, and whether the crystal can be so doped or so heated isn't calculated.", "The remaining notes are on the crystal's structure and ground state.", "Without spin–orbit coupling, the gap in r²SCAN+rVV10 of a compound of Pb, Bi or Po can be far wider than the real one, as it is in PbTe and Bi₂Te₃.", "With spin–orbit coupling a gap in r²SCAN+rVV10 is usually too narrow, so it needn't be nearer the real one than the gap without."], "caution": "Some of these results are doubtful; see the notes after them.", "values": {"net_doping_per_cm3": [1e+18, 1e+19, 1e+20, 1e+21], "seebeck_coefficient_microvolt_per_K": {"300 K": [-50, -171, -76, -27], "600 K": [-10, -90, -138, -58], "900 K": [-10, -37, -153, -86]}, "seebeck_coefficient_with_scattering_by_density_of_states_microvolt_per_K": {"300 K": [-41, -98, -14, -4], "600 K": [-19, -50, -46, -9], "900 K": [-23, -31, -56, -15]}, "seebeck_coefficient_by_axis_microvolt_per_K": {"a": {"300 K": [-45, -166, -78, -24], "600 K": [-2, -84, -139, -53], "900 K": [-5, -32, -151, -79]}, "c": {"300 K": [-67, -183, -70, -34], "600 K": [-31, -107, -134, -71], "900 K": [-23, -51, -158, -102]}}, "conductivity_over_relaxation_time_1e18_per_ohm_m_s": {"300 K": [0.68, 2.0, 16, 86], "600 K": [3.4, 3.7, 14, 85], "900 K": [8.1, 8.3, 14, 83]}, "conductivity_over_relaxation_time_by_axis_1e18_per_ohm_m_s": {"a": {"300 K": [0.77, 2.2, 17, 93], "600 K": [3.8, 4.1, 16, 91], "900 K": [9.0, 9.1, 16, 87]}, "c": {"300 K": [0.51, 1.7, 13, 73], "600 K": [2.7, 3.0, 12, 74], "900 K": [6.4, 6.6, 12, 74]}}, "undoped_seebeck_coefficient_microvolt_per_K": {"300 K": 26, "600 K": 0, "900 K": -6}, "undoped_seebeck_coefficient_with_scattering_by_density_of_states_microvolt_per_K": {"300 K": 4, "600 K": -14, "900 K": -22}, "undoped_seebeck_coefficient_by_axis_microvolt_per_K": {"a": {"300 K": 30, "600 K": 8, "900 K": -1}, "c": {"300 K": 14, "600 K": -21, "900 K": -20}}, "undoped_conductivity_over_relaxation_time_1e18_per_ohm_m_s": {"300 K": 0.67, "600 K": 3.4, "900 K": 8.1}, "undoped_conductivity_over_relaxation_time_by_axis_1e18_per_ohm_m_s": {"a": {"300 K": 0.76, "600 K": 3.8, "900 K": 9.0}, "c": {"300 K": 0.5, "600 K": 2.7, "900 K": 6.4}}, "undoped_carriers_of_each_sign_per_cm3": {"300 K": 1.5e+18, "600 K": 1e+19, "900 K": 3.2e+19}, "fermi_level_above_the_conduction_band_bottom_eV": {"300 K": [-0.01, 0.04, 0.18, 0.46], "600 K": [-0.01, 0.01, 0.15, 0.45], "900 K": [-0.01, 0.01, 0.11, 0.43]}, "conductivity_mass_in_electron_masses": {"300 K": [0.14, 0.14, 0.18, 0.33], "600 K": [0.17, 0.17, 0.2, 0.33], "900 K": [0.21, 0.21, 0.23, 0.34]}, "seebeck_mass_in_electron_masses": {"300 K": [0.37, 0.39, 0.57, 0.91], "600 K": [0.49, 0.5, 0.61, 0.98], "900 K": [0.62, 0.62, 0.68, 1.0]}, "highest_power_factor_over_relaxation_time_1e10_W_per_m_K2_s": {"300 K": 9.6, "600 K": 30, "900 K": 61}, "doping_at_that_power_factor_per_cm3": {"300 K": 2e+20, "600 K": 2e+20, "900 K": 1e+21}, "seebeck_coefficient_at_that_power_factor_microvolt_per_K": {"300 K": -64, "600 K": -104, "900 K": -86}, "with_a_coefficient_of_at_least_100_microvolt_per_K": {"highest_power_factor_over_relaxation_time_1e10_W_per_m_K2_s": {"300 K": 8.0, "900 K": 59}, "doping_at_that_power_factor_per_cm3": {"300 K": 4e+19, "900 K": 6e+20}, "seebeck_coefficient_at_that_power_factor_microvolt_per_K": {"300 K": -101, "900 K": -101}}, "gap_of_these_bands_eV": 0.05}, "structure": {"cell": {"a": 4.522, "c": 23.504}, "sites": [["Tl", "3a", 0, 0, 0], ["Bi", "3b", 0, 0, 0.5], ["Te", "6c", 0, 0, 0.242]], "relaxed_in": "r²SCAN+rVV10", "starting_structure": "a calculated one from the Materials Project"}, "ground_state": {"method": "r²SCAN+rVV10", "program": "dft", "energy_above_hull_meV_per_atom": 0, "magnetic_order": "none"}, "notes_on_the_results": {"notes": ["The undoped crystal's own electrons and holes change the coefficient by 10 μV/K or more up to 10¹⁹ per cm³ at 300 K, up to 10¹⁹ at 600 K and up to 10²⁰ at 900 K, and the second set's often at heavier doping and lower temperature too. Those values hang on the gap, and on giving electrons and holes the same relaxation time. r²SCAN usually makes a gap too narrow. HSE06 gives these bands a gap of 0.05 eV.", "The bands have a gap of 0.05 eV, against a gap of 0.58 eV without spin–orbit coupling. A narrow gap or an overlap can change much with the method, and these results with it.", "Within 0.3 eV of their bottom, the conduction bands have minima at Γ (one valley) and at the zone-boundary point k = (0, 0.5, 1) (3 valleys, 0.02 eV higher). Here k is in the reciprocal axes of the conventional cell. Valleys with a barrier of under 15 meV between them count as one.", "The highest power factor is sought among the dopings of 10¹⁷ to 10²¹ per cm³ that give the coefficient the carriers' own sign, and leave the Fermi level within 0.5 eV of the gap. At 900 K it is still rising at one of those limits. At 300 and 900 K its coefficient is under 100 μV/K in size, so the carriers' own conduction of heat would leave a poor thermoelectric."]}, "run_times": {"this_property": ["r²SCAN single point, 2 runs (4 atoms): 7 s (64 k-points) and 10 s (256 k-points) on 4 vCPUs (AMD EPYC).", "r²SCAN single point with band energies, 3 runs (4 atoms, 196 k-points): from 5 s (bands at 11 k-points) to 15 s (bands at 98 k-points) on 4 vCPUs (AMD EPYC), summing to 27 s.", "r²SCAN+SOC single point with band energies (4 atoms, 196 k-points, bands at 35 k-points): 15 s on 4 vCPUs (AMD EPYC).", "r²SCAN+SOC single point with band energies, 3 runs (4 atoms, 196 k-points): from 13 s (bands at 124 k-points) to 15 s (bands at 186 k-points) on 16 vCPUs (AMD EPYC), summing to 42 s.", "BoltzTraP2, band interpolation and Boltzmann transport (4 atoms, 5 bands, 438 irreducible k-points): 20 s on 4 vCPUs (AMD EPYC).", "BoltzTraP2, band interpolation and search for valleys (4 atoms, 5 bands, 438 irreducible k-points): 17 s on 4 vCPUs (AMD EPYC).", "Together these used 18 vCPU-minutes."]}}